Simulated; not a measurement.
{"formula": "LaCl3", "space_group": "P6_3/m", "property": "Seebeck coefficient against doping and temperature", "of": {"carriers": "electrons"}, "method": {"name": "Boltzmann equation at a constant relaxation time, on HSE06's bands with spin–orbit coupling", "program": "The DFT code and BoltzTraP2 26.3.1", "known_error": "In our only tests with gaps over 1 eV in r²SCAN, on three oxides and TiCoSb, whose gaps reach 2.2 eV, it fell short of all 14 measured coefficients, typically by a third. Our tests had bands that were fitted to HSE06's levels at fewer k-points."}, "notes": ["Each mass is that of one parabolic band with as many electrons and the same conductivity or Seebeck coefficient.", "The values without an axis are for grains of all orientations side by side.", "While one sign of carrier conducts, the coefficient depends on how the relaxation time changes with energy, and not on its length. The second set of values has scattering in proportion to the density of states, which in doped crystals missed measurements by more, nearly always falling short, and sometimes had the wrong sign.", "The highest power factor is sought among the dopings of 10¹⁷ to 10²¹ per cm³ that give the coefficient the carriers' own sign, and leave the Fermi level within 0.5 eV of the gap.", "Doping only moves the Fermi level in the static crystal's bands, which is crude at 10²¹ per cm³. Phonon drag and polarons are left out, and whether the crystal can be so doped or so heated isn't calculated.", "The remaining notes are on the crystal's structure and ground state.", "The gap of a halide in r²SCAN+rVV10 is typically 25 to 35% too narrow, by our tests."], "caution": "The crystal's structure or ground state is in some doubt; see the notes after the results.", "values": {"net_doping_per_cm3": [1e+18, 1e+19, 1e+20, 1e+21], "seebeck_coefficient_microvolt_per_K": {"300 K": [-523, -327, -146, -42], "600 K": [-620, -422, -231, -89], "900 K": [-690, -492, -298, -138]}, "seebeck_coefficient_with_scattering_by_density_of_states_microvolt_per_K": {"300 K": [-473, -277, -98, 12], "600 K": [-555, -357, -165, -10], "900 K": [-612, -414, -219, -46]}, "seebeck_coefficient_by_axis_microvolt_per_K": {"a": {"300 K": [-521, -325, -142, -27], "600 K": [-607, -410, -217, -57], "900 K": [-662, -464, -269, -93]}, "c": {"300 K": [-530, -334, -156, -69], "600 K": [-651, -454, -266, -137], "900 K": [-743, -545, -353, -194]}}, "conductivity_over_relaxation_time_1e18_per_ohm_m_s": {"300 K": [0.021, 0.21, 1.9, 12], "600 K": [0.017, 0.16, 1.6, 10], "900 K": [0.012, 0.12, 1.2, 8.6]}, "conductivity_over_relaxation_time_by_axis_1e18_per_ohm_m_s": {"a": {"300 K": [0.023, 0.23, 2.2, 11], "600 K": [0.018, 0.18, 1.7, 9.3], "900 K": [0.012, 0.12, 1.1, 7.1]}, "c": {"300 K": [0.015, 0.15, 1.5, 13], "600 K": [0.014, 0.14, 1.4, 12], "900 K": [0.013, 0.13, 1.2, 12]}}, "fermi_level_above_the_conduction_band_bottom_eV": {"300 K": [-0.09, -0.03, 0.05, 0.21], "600 K": [-0.25, -0.13, 0.0, 0.19], "900 K": [-0.44, -0.26, -0.08, 0.14]}, "conductivity_mass_in_electron_masses": {"300 K": [1.4, 1.4, 1.5, 2.4], "600 K": [1.7, 1.7, 1.8, 2.7], "900 K": [2.3, 2.3, 2.4, 3.3]}, "seebeck_mass_in_electron_masses": {"300 K": [1.3, 1.3, 1.3, 1.4], "600 K": [1.3, 1.3, 1.4, 1.6], "900 K": [1.5, 1.5, 1.6, 1.8]}, "highest_power_factor_over_relaxation_time_1e10_W_per_m_K2_s": {"300 K": 4.1, "600 K": 9.7, "900 K": 16}, "doping_at_that_power_factor_per_cm3": {"300 K": 1e+20, "600 K": 3e+20, "900 K": 9e+20}, "seebeck_coefficient_at_that_power_factor_microvolt_per_K": {"300 K": -143, "600 K": -151, "900 K": -146}, "gap_of_these_bands_eV": 5.72}, "structure": {"cell": {"a": 7.461, "c": 4.37}, "sites": [["La", "2c", "1/3", "2/3", 0.25], ["Cl", "6h", 0.3861, 0.0859, 0.25]], "relaxed_in": "r²SCAN+rVV10", "starting_structure": "a calculated one from the Materials Project"}, "ground_state": {"method": "r²SCAN+rVV10", "program": "dft", "energy_above_hull_meV_per_atom": 0, "magnetic_order": "none"}, "notes_on_the_results": {"notes": ["HSE06's levels were calculated at every k-point. A rough fit to them, from r²SCAN's bands, served only to choose the first of those k-points.", "The bands have a gap of 5.72 eV, against a gap of 4.34 eV in r²SCAN with spin–orbit coupling. HSE06 places f bands only roughly, so these results would be unreliable if the narrow f bands of La lay near a band edge, which this calculation doesn't tell.", "Within 0.3 eV of their bottom, the conduction bands have minima at Γ (one valley).", "The sums count the calculated bands' states within 1.2 eV of the band edges, with BoltzTraP2's limit on the Fermi function's argument (fd._FD_XMAX) set to 60. For the second set, our script finds the mean squared velocity at each energy in bins of 0.005 meV, on up to eight randomly shifted k-meshes. Some of the higher conduction bands in that range were left out, which can make the values at 900 K slightly off.", "BoltzTraP2 interpolated the bands from 31 k-points that symmetry leaves distinct, and misses further points near the edges by about 5 meV. As a check, the sums were repeated with those further points in the interpolation, with other random shifts. That changes the given tables of Seebeck coefficients and conductivities by 9% or less, with a coefficient's size taken as at least 86 μV/K and at most 500.", "The remaining notes are on the crystal's structure and ground state.", "Learned potentials relaxed some other structures of this formula and put them higher, and DFT didn't calculate them, so one may still be lower."]}, "run_times": {"this_property": ["r²SCAN single point, 2 runs (8 atoms): 5 s (54 k-points) and 7 s (225 k-points) on 4 vCPUs (AMD EPYC).", "r²SCAN single point with band energies, 2 runs (8 atoms, 54 k-points): 6 s (bands at 13 k-points) and 10 s (bands at 50 k-points) on 4 vCPUs (AMD EPYC).", "r²SCAN+SOC single point with band energies, 2 runs (8 atoms, 54 k-points): 8 s (bands at 56 k-points) and 9 s (bands at 25 k-points) on 16 vCPUs (AMD EPYC).", "r²SCAN+SOC single point with band energies, 3 runs (8 atoms, 54 k-points): from 18 s (bands at 9 k-points) to 26 s (bands at 7 k-points) on 4 vCPUs (Intel Xeon), summing to 65 s.", "Gaussian-process model of a hybrid's correction to the bands, 4 runs: 1 to 2 s each on 4 vCPUs (Intel Xeon), summing to 5 s.", "HSE06+SOC single point with band energies, 3 runs (8 atoms, 45 k-points, light settings): from 85 s (bands at 13 k-points) to 1.8 min (bands at 18 k-points) on 16 vCPUs (AMD EPYC), summing to 4.7 min.", "HSE06+SOC single point with band energies (8 atoms, 45 k-points, bands at 61 k-points, light settings): 3.7 min on 16 vCPUs (Intel Xeon).", "BoltzTraP2, band interpolation and Boltzmann transport, 2 runs (8 atoms, 16 bands): 22 s (55 irreducible k-points) and 34 s (31 irreducible k-points) on 4 vCPUs (AMD EPYC).", "BoltzTraP2, band interpolation and search for valleys (8 atoms, 16 bands, 31 irreducible k-points): 3 s on 4 vCPUs (AMD EPYC).", "Together these used 2.5 vCPU-hours."]}}